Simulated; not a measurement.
{"formula": "Pd8Zn2Al", "space_group": "C2/m", "property": "electric field gradients and quadrupole couplings", "method": {"name": "r²SCAN", "program": "our DFT code", "known_error": "In our tests on 74 crystals, 83 quadrupole couplings of various elements lay typically 10% from the measured ones, and within 25% four times in five, though small ones can be far off."}, "notes": ["The gradients are for atoms at rest. Vzz is the tensor's principal value of largest size. A coupling is the size of eQVzz/h, for the isotope's tabulated quadrupole moment Q (Stone, IAEA, INDC(NDS)-0833, 2021). A site's number counts its element's sites in the structure's order."], "caution": "Some of these results are doubtful; see the notes after them.", "values": {"sites": {"Pd1": {"Vzz_1e21_V_per_m2": 2.64, "asymmetry": 0.74, "isotope": "105Pd", "quadrupole_coupling_size_MHz": 42.1, "highest_NQR_line_MHz": 11.6}, "Pd2": {"Vzz_1e21_V_per_m2": 3.41, "asymmetry": 0.34, "isotope": "105Pd", "quadrupole_coupling_size_MHz": 54.5, "highest_NQR_line_MHz": 16.0}, "Pd3": {"Vzz_1e21_V_per_m2": -4.19, "asymmetry": 0.9, "isotope": "105Pd", "quadrupole_coupling_size_MHz": 66.9, "highest_NQR_line_MHz": 18.0}, "Pd4": {"Vzz_1e21_V_per_m2": 3.76, "asymmetry": 0.99, "isotope": "105Pd", "quadrupole_coupling_size_MHz": 60.0, "highest_NQR_line_MHz": 15.9}, "Zn": {"Vzz_1e21_V_per_m2": -1.77, "asymmetry": 0.03, "isotope": "67Zn", "quadrupole_coupling_size_MHz": 5.23, "highest_NQR_line_MHz": 1.57}, "Al": {"Vzz_1e21_V_per_m2": -1.08, "asymmetry": 0.67, "Vzz_axis": "at 17° to its shortest bond (to Pd)", "isotope": "27Al", "quadrupole_coupling_size_MHz": 3.83, "highest_NQR_line_MHz": 1.07}}}, "structure": {"cell": {"a": 13.637, "b": 4.034, "c": 6.028, "beta": 106.03}, "sites": [["Pd", "4i", 0.0979, 0, 0.457], ["Pd", "4i", 0.1763, 0, 0.9231], ["Pd", "4i", 0.3525, 0, 0.7973], ["Pd", "4i", 0.459, 0, 0.2636], ["Zn", "4i", 0.279, 0, 0.3505], ["Al", "2a", 0, 0, 0]], "relaxed_in": "r²SCAN", "starting_structure": "a calculated one from the Alexandria database"}, "ground_state": {"method": "r²SCAN", "program": "our DFT code", "energy_above_hull_meV_per_atom": 33, "magnetic_order": "none"}, "notes_on_the_results": {"notes": ["By Löwdin's projections, Al's p orbital along the axis of Vzz holds 0.74 electrons, and the two across it 0.70 each on average. These counts move charge from anions to cations, so they compare only between sites with like neighbours, and to about 0.03 electron. In our tests an imbalance of under 0.2 electron followed the gradient poorly.", "The gradient at Pd1, Pd2, Pd3 and Pd4 is what is left of large parts that cancel. In our repeats of gradients over 0.3 × 10²¹ V/m² that passed our other checks, our DFT code's and VASP's sizes differed by over a quarter at 3 of 36 sites of Pd and 12 of 55 of Pt.", "At Pd1, Pd2, Pd3, Pd4 and Zn, a coarser mesh of k-points may change the gradient by up to a quarter, or by 0.04 × 10²¹ V/m² where it is small.", "Where the asymmetry is near 1, Vzz's sign and axis say little."]}, "run_times": {"this_property": ["Our DFT code, r²SCAN single point with electric field gradients, 2 runs (11 atoms): 17 s (600 k-points) and 31 s (1,280 k-points) on 16 vCPUs (AMD EPYC).", "Our DFT code, r²SCAN single point (11 atoms, 588 k-points): 24 s on 16 vCPUs (AMD EPYC).", "Together these used 19 vCPU-minutes."]}}